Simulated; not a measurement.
{"formula": "Zr4Nb2Al3C3", "space_group": "C2/c", "property": "Bader charges", "method": {"name": "r²SCAN, with Bader's analysis of the density", "program": "our DFT code", "known_error": "In our tests on over 100 crystals, our DFT code's and VASP's mean charges of an element differed by 0.01 e in the median, and by about 0.3 e at most, in perchlorates, where our DFT code's match a calculation with all the electrons."}, "notes": ["A Bader charge is not an oxidation state: in a salt it's usually smaller, and in an alloy it also counts how the atoms share the space.", "Our own script averages the atoms' charges, and gives any maximum of the density on a bond between two like atoms of a non-metal or metalloid to those atoms.", "Electrons between the atoms, as in an electride, count as an atom's unless the density has a maximum there."], "structure": {"cell": {"a": 9.755, "b": 5.636, "c": 14.566, "beta": 102.92}, "sites": [["Zr", "8f", 0.1143, 0.0796, 0.0928], ["Zr", "8f", 0.2172, 0.0851, 0.4072], ["Nb", "8f", 0.0583, 0.4151, 0.9196], ["Al", "4e", 0, 0.8754, 0.25], ["Al", "8f", 0.1461, 0.437, 0.2491], ["C", "4c", 0.25, 0.25, 0], ["C", "8f", 0.0818, 0.2544, 0.5001]], "relaxed_in": "r²SCAN", "starting_structure": "a calculated one from the Open Quantum Materials Database"}, "values": {"mean_charges_e": {"Zr": 1.56, "Nb": 1.09, "Al": -0.76, "C": -2.05}, "mean_basin_volumes_Å3": {"Zr": 14.2, "Nb": 15.2, "Al": 22.8, "C": 13.2}}, "ground_state": {"method": "r²SCAN", "program": "our DFT code", "energy_above_hull_meV_per_atom": 28, "magnetic_order": "none"}, "run_times": {"this_property": ["Our DFT code, r²SCAN single point with Bader charges (24 atoms, 243 k-points): 29 s on 16 vCPUs (Intel Xeon)."]}}